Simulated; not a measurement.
{"formula": "HfTiCu3", "space_group": "P4/nmm", "property": "Bader charges", "method": {"name": "r²SCAN, with Bader's analysis of an all-electron density by linearised augmented plane waves (LAPW), on the structure that was relaxed by PAW", "program": "The DFT code, after a first analysis in the DFT code", "known_error": "LAPW is used since a first analysis by PAW showed a very flat density between the atoms. There a small change of the density can create, remove or multiply the electrons outside the atoms, and the DFT code warns that even a small error or strain can change an atom's charge by over 1 e. We give no figure for LAPW's own error, and these values are for one functional, one volume and one k-mesh, and for its default basis. A larger basis can still change or remove a faint maximum."}, "notes": ["Sites are numbered by element in the order of the structure's list, and are given only where an element's atoms differ by 0.05 e or more.", "A Bader charge is not an oxidation state: in a salt it's usually smaller, and in an alloy it also counts how the atoms share the space.", "Our own script averages the atoms' charges, and gives any maximum of the density on a bond between two like atoms of a non-metal or metalloid to those atoms.", "Electrons between the atoms, as in an electride, count as an atom's unless the density has a maximum there.", "The values leave out spin–orbit coupling."], "caution": "The crystal's structure or ground state is in some doubt; see the notes after the results.", "values": {"mean_charges_e": {"Hf": 1.39, "Ti": 0.85, "Cu": -0.72}, "charges_of_unlike_sites_e": {"Cu1": -0.74, "Cu2": -0.72, "Cu3": -0.69}, "mean_basin_volumes_Å3": {"Hf": 14.1, "Ti": 12.8, "Cu": 15.2}, "electrons_outside_the_atoms_per_formula_unit": 0.09}, "structure": {"origin_choice": 2, "cell": {"a": 3.197, "c": 14.257}, "sites": [["Hf", "2c", 0.25, 0.25, 0.1506], ["Ti", "2c", 0.25, 0.25, 0.5583], ["Cu", "2c", 0.25, 0.25, 0.3437], ["Cu", "2c", 0.25, 0.25, 0.743], ["Cu", "2c", 0.25, 0.25, 0.9584]], "relaxed_in": "r²SCAN", "starting_structure": "a calculated one, made by putting other elements into a structure from the Materials Project or the Crystallography Open Database and relaxing it with the learned potential PET-OMat"}, "ground_state": {"method": "r²SCAN", "program": "dft", "energy_above_hull_meV_per_atom": 34, "magnetic_order": "antiferromagnetic", "kind_of_order_is_decided_in_this_method": false}, "notes_on_the_results": {"notes": ["The density has maxima away from the nuclei, whose 0.09 electrons per formula unit belong to no atom.", "Those maxima are faint: on the way to a nearby nucleus the density falls by at most 0.29%. The charges of a formula unit's atoms add up to the electrons outside the atoms, and so depend on them too.", "No other run in this record confirms LAPW's figures.", "The LAPW run was spin-polarised, and its cell of 10 atoms ended with an absolute magnetisation of 0.79 μB, for the first analysis's 0.78. Its warning lost_moment compares with the moments that it began with.", "The remaining notes are on the crystal's structure and ground state.", "The magnetic order is undecided, since the lowest states are too close to rank with confidence. Only some starts reach its moments, and DFT often gives such a metal moments that the real one lacks, so this one's may not be real."]}, "run_times": {"this_property": ["r²SCAN single point with Bader charges (10 atoms, 676 k-points, spin-polarised): 95 s on 16 vCPUs (AMD EPYC).", "r²SCAN all-electron LAPW single point with Bader charges (10 atoms, 676 k-points, spin-polarised): 15 min on 4 vCPUs (Intel Xeon).", "Together these used 84 vCPU-minutes."]}}